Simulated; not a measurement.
{"formula": "Ni4Zn3Ga2", "space_group": "C2/m", "property": "electric field gradients and quadrupole couplings", "method": {"name": "r²SCAN", "program": "our DFT code", "known_error": "In our tests on 74 crystals, 83 quadrupole couplings of various elements lay typically 10% from the measured ones, and within 25% four times in five, though small ones can be far off."}, "notes": ["The gradients are for atoms at rest. Vzz is the tensor's principal value of largest size. A coupling is the size of eQVzz/h, for the isotope's tabulated quadrupole moment Q (Stone, IAEA, INDC(NDS)-0833, 2021). A site's number counts its element's sites in the structure's order."], "caution": "Some of these results are doubtful; see the notes after them.", "structure": {"cell": {"a": 7.517, "b": 3.786, "c": 7.696, "beta": 99.65}, "sites": [["Ni", "4i", 0.006, 0, 0.3248], ["Ni", "4i", 0.3303, 0, 0.1124], ["Zn", "2a", 0, 0, 0], ["Zn", "4i", 0.3394, 0, 0.4409], ["Ga", "4i", 0.331, 0, 0.7876]], "relaxed_in": "r²SCAN", "starting_structure": "a calculated one from the Alexandria database"}, "values": {"sites": {"Ni1": {"Vzz_1e21_V_per_m2": -2.1, "asymmetry": 0.62, "isotope": "61Ni", "quadrupole_coupling_size_MHz": 8.21, "highest_NQR_line_MHz": 4.36}, "Ni2": {"Vzz_1e21_V_per_m2": 1.47, "asymmetry": 0.1, "isotope": "61Ni", "quadrupole_coupling_size_MHz": 5.77, "highest_NQR_line_MHz": 2.89}, "Zn1": {"Vzz_1e21_V_per_m2": -1.66, "asymmetry": 0.78, "isotope": "67Zn", "quadrupole_coupling_size_MHz": 4.9, "highest_NQR_line_MHz": 1.34}, "Zn2": {"Vzz_1e21_V_per_m2": 1.73, "asymmetry": 0.71, "isotope": "67Zn", "quadrupole_coupling_size_MHz": 5.1, "highest_NQR_line_MHz": 1.42}, "Ga": {"Vzz_1e21_V_per_m2": 4.49, "asymmetry": 0.07, "Vzz_axis": "at 80° to its shortest bond (to Ni)", "isotope": "69Ga", "quadrupole_coupling_size_MHz": 18.6, "highest_NQR_line_MHz": 9.29}}}, "ground_state": {"method": "r²SCAN", "program": "our DFT code", "energy_above_hull_meV_per_atom": 44, "magnetic_order": "none"}, "notes_on_the_results": {"notes": ["By Löwdin's projections, Ga's p orbital along the axis of Vzz holds 0.99 electrons, and the two across it 1.02 each on average. These counts move charge from anions to cations, so they compare only between sites with like neighbours, and to about 0.03 electron. In our tests an imbalance of under 0.2 electron followed the gradient poorly.", "The gradient at Ni1 and Ni2 is less sure than the known error says. In our repeats of gradients over 0.3 × 10²¹ V/m² that passed our other checks, our DFT code's and VASP's sizes differed by over a quarter at 17 of 48 sites of Ni and 12 of 44 of Ir, against 4% of all others.", "At Ni1, Ni2, Zn1 and Zn2, a coarser mesh of k-points may change the gradient by up to a quarter, or by 0.04 × 10²¹ V/m² where it is small."]}, "run_times": {"this_property": ["Our DFT code, r²SCAN single point with electric field gradients, 2 runs (9 atoms): 31 s (1,944 k-points) and 59 s (3,872 k-points) on 16 vCPUs (AMD EPYC).", "Our DFT code, r²SCAN single point (9 atoms, 845 k-points): 21 s on 16 vCPUs (AMD EPYC).", "Together these used 30 vCPU-minutes."]}}